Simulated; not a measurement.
{"formula": "HfTe3", "space_group": "P2_1/m", "property": "dilute substitutional solute", "of": {"solute": "Ge"}, "method": {"name": "r²SCAN+rVV10 supercell, relaxed in a fixed cell and corrected for its strain", "program": "dft", "known_error": "In pure non-magnetic metals, plain r²SCAN missed 22 measured heats of solution by 0.13 eV on average and up to 0.5, 32 changes of volume by 0.6 Å³ and up to 3.8, with transition metals' the worst, and 18 bindings with a vacancy by 0.07 eV and up to 0.2, and all three heats at saturation were 0.3 to 0.7 eV too high; no compound was checked."}, "notes": ["One atom of Ge took the place of one of Hf or Te in a supercell of 48 atoms that repeats every 11.0 Å, and the atoms were relaxed in the fixed cell. Each of four unlike sites was calculated.", "An element's sites are numbered in the order in which the structure lists them.", "The values leave out spin–orbit coupling."], "values": {"replaces": "Hf", "heat_of_solution_from_its_element_eV": 1.19, "chemical_potential_of_the_replaced_atom_for_that_heat_from_its_element_eV": -2.89, "heat_of_solution_at_saturation_eV": 1.4, "change_of_volume_Å3_per_solute_atom": 8.1}, "structure": {"cell": {"a": 5.891, "b": 3.918, "c": 10.19, "beta": 98.04}, "sites": [["Hf", "2e", 0.2103, 0.25, 0.3334], ["Te", "2e", 0.0718, 0.25, 0.8291], ["Te", "2e", 0.5927, 0.25, 0.8346], ["Te", "2e", 0.7367, 0.25, 0.4487]], "relaxed_in": "r²SCAN+rVV10", "starting_structure": "a calculated one from the Materials Project"}, "ground_state": {"method": "r²SCAN+rVV10", "program": "dft", "energy_above_hull_meV_per_atom": 13, "magnetic_order": "none"}, "notes_on_the_results": {"notes": ["Its heat of solution on Hf is 1.19 eV, counted from Ge (space group Fd-3m). That is for the growth of the host that favours the solute most, with a chemical potential, counted from the element at 0 K, of −2.89 eV for Hf, in equilibrium with solid HfTe₅ from the Materials Project and solid HfTe₂ from the Materials Project. The heat would be 1.43 eV on Te1, 1.46 eV on Te2 and 1.59 eV on Te3, in the growth that favours each. At saturation the heat on Hf is 1.40 eV, with chemical potentials, counted from the elements at 0 K, of −0.21 eV for Ge and −2.89 eV for Hf, in equilibrium with solid HfTe₂ from the Materials Project and solid HfGeTe₄ from the Materials Project. The higher the heat at saturation, the less dissolves.", "With the Ge on Hf, relaxing moves the nearest atoms: 8 Te by between 0.10 Å inwards and 0.30 Å outwards. The Ge ends 0.81 Å off the site, and as nearest neighbours has 5 Te at 2.64 to 2.85 Å. By the cell's stress and the host's bulk modulus, each atom of Ge would swell the crystal by 8.1 Å³, or 28% of a mean atom's volume. This state has no moments, and no run started with one on the solute.", "On Te1 the Ge would change the volume by −3.5 Å³, ends 1.24 Å off the site, and has 3 Te at 2.72 to 2.78 Å and 2 Hf at 3.00 Å. On Te2 it would change the volume by −2.8 Å³, ends 1.30 Å off the site, and has 3 Te at 2.73 to 2.78 Å and 2 Hf at 3.01 Å. On Te3 it would change the volume by +0.5 Å³, ends 0.97 Å off the site, and has 3 Hf at 2.67 to 2.98 Å and 2 Te at 2.85 Å.", "No site between the atoms was calculated. Each cell was relaxed again after the Ge had been pushed 0.3 Å off its place, so that no symmetry could hold it. That gained no more than 0.02 eV. A lower form may still have been missed. Zero-point motion and the entropy of vibrations are left out."]}, "run_times": {"this_property": ["Choice of a supercell: 2 s on 16 vCPUs (AMD EPYC).", "r²SCAN+rVV10 single point (8 atoms, 720 k-points): 20 s on 16 vCPUs (AMD EPYC).", "r²SCAN+rVV10 single point, 6 runs: from 19 s (8 atoms, 720 k-points) to 3.3 min (48 atoms, 120 k-points) on 16 vCPUs (AMD EPYC), summing to 12 min.", "r²SCAN+rVV10 relaxation in a fixed cell, 12 runs (48 atoms, 16 k-points): from 54 s (5 steps) to 2.4 min (11 steps) on 16 vCPUs (AMD EPYC), summing to 22 min.", "Together these used 9.1 vCPU-hours.", "Its runs, timed or not, include those on the perfect crystal, but not any shared ones behind its elements' energies and its competing phases."]}}